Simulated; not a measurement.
{"formula": "BaPd2P", "space_group": "I4_1/amd", "property": "orbital make-up of the electronic states", "method": {"name": "r²SCAN+rVV10, with Löwdin's projections of the states", "program": "our DFT code", "known_error": "In our tests on 61 crystals, our DFT code and VASP agreed within 0.05 eV on a centre and 1 point on a share nine times in ten, but another choice of orbitals often changes a share by 10 to 60% of itself, and typically moves a centre by 0.1 eV, or by 0.3 for an early metal's d and 0.7 for a metal's p."}, "notes": ["Our DFT code projects the states on free atoms' orbitals, made orthogonal by Löwdin's method, and our own script averages over energy, so counts and shares are approximate.", "A shell's centre is the mean energy of the middle 80% of its filled states, over all its element's atoms, and its marks are the means around their 10% and 90% points. Its count includes its share of the bonds, so a formally empty shell has one too.", "Energies are from the Fermi level, and states are counted down to −12 eV, or −17 for Ba 5p and P 3p. A shell may have gaps between its marks, so its centre is a mean and needn't be a level. Weight in a distant band can pull a mark far out, and the centre too.", "Densities of states are of both spins, and are converged to about 5%, except beside narrow peaks and in dips. Those at the Fermi level are averaged over about 0.1 eV, so beside a steep edge they take in its tail.", "The rest of the states lies in shells that aren't named, such as most elements' outer s, or in no orbital, as between the atoms. Most metals' empty p shells aren't projected on, so their neighbours' counts and shares take in part of that weight.", "The empty d shell of Ba is projected on for the shares, and not for the counts.", "The d shell of Ba is wide enough to take in part of the neighbours' states, so its weight at the Fermi level can be too high.", "These states are calculated without spin–orbit coupling, which would split Ba 5p."], "values": {"filled_shells": {"Ba 5p": {"electrons_per_atom": 6.0, "centre_eV": -13.71, "lower_mark_eV": -13.8, "upper_mark_eV": -13.5}, "Pd 4d": {"electrons_per_atom": 9.4, "centre_eV": -2.93, "lower_mark_eV": -4.8, "upper_mark_eV": -1.4}, "P 3p": {"electrons_per_atom": 4.1, "centre_eV": -2.96, "lower_mark_eV": -5.6, "upper_mark_eV": -0.4}}, "states_at_the_fermi_level_per_eV_per_atom": 0.3, "mean_states_per_eV_per_atom_in_ranges_from_the_fermi_level": {"−1.5 to 0 eV": 0.65, "−0.3 to 0 eV": 0.46, "0 to 0.3 eV": 0.23, "0 to 1.5 eV": 0.32}, "shares_at_the_fermi_level_percent": {"P 3p": 37, "Pd 4d": 36, "Ba 5d": 13, "the rest": 15}, "states_at_the_fermi_level_per_eV_per_atom_of_its_element": {"Ba 5d": 0.15, "Pd 4d": 0.21, "P 3p": 0.44}}, "structure": {"origin_choice": 2, "cell": {"a": 5.134, "c": 15.478}, "sites": [["Ba", "4a", 0, 0.75, 0.125], ["Pd", "8d", 0, 0, 0.5], ["P", "4b", 0, 0.25, 0.375]], "relaxed_in": "r²SCAN+rVV10", "starting_structure": "a calculated one from the Alexandria database"}, "ground_state": {"method": "r²SCAN+rVV10", "program": "our DFT code", "energy_above_hull_meV_per_atom": 114, "magnetic_order": "none"}, "notes_on_the_results": {"notes": ["Within 1.5 eV of the Fermi level the density of states, per eV and atom and averaged over about 0.1 eV, is highest (1.21) at the lower end of that range. Within 1.5 eV of the Fermi level it is lowest (0.19) at +0.80 eV."]}, "run_times": {"this_property": ["Our DFT code, r²SCAN+rVV10 single point with density of states, 2 runs (8 atoms, 7×7×7 k-mesh, 14×14×14 k-mesh for the density of states): 18 to 24 s each on 16 vCPUs (AMD EPYC).", "Of these, the runs added for the analysis of the shells (methods run: r²SCAN+rVV10) used 6.4 vCPU-minutes.", "Of these, the runs added for the analysis of the Fermi level (methods run: r²SCAN+rVV10) used 4.8 vCPU-minutes.", "A calculation may also rest on runs that weren't added for it."]}}